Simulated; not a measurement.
{"formula": "Ba2BeZrS5", "space_group": "Cmc2_1", "property": "band gap", "method": {"name": "HSE06, without phonons or spin–orbit coupling, but for the values that name the coupling", "program": "dft", "known_error": "In our tests on 150 semiconductors to which it gave 1 to 4 eV, HSE06 missed the measured gap by 0.3 eV on average, and was up to about 1 eV too narrow in ionic ones."}, "notes": ["Coordinates of k are in the reciprocal axes of the conventional cell."], "values": {"band_gap_eV": 1.79, "gap_type": "indirect", "valence_top_at": "Γ", "conduction_bottom_at": "zone-boundary point k = (0, 1, 0)", "least_direct_gap_eV": 1.91, "least_direct_gap_at": "Γ", "band_gap_with_spin_orbit_eV": 1.76}, "structure": {"cell": {"a": 3.919, "b": 17.315, "c": 12.8}, "sites": [["Ba", "4a", 0, 0.1182, 0], ["Ba", "4a", 0, 0.1241, 0.3584], ["Be", "4a", 0, 0.4386, 0.2675], ["Zr", "4a", 0, 0.1939, 0.6668], ["S", "4a", 0, 0.0458, 0.6806], ["S", "4a", 0, 0.3035, 0.0345], ["S", "4a", 0, 0.3138, 0.3061], ["S", "4a", 0, 0.3373, 0.6783], ["S", "4a", 0, 0.4966, 0.4058]], "relaxed_in": "r²SCAN+rVV10", "starting_structure": "a calculated one from the Alexandria database"}, "ground_state": {"method": "r²SCAN+rVV10", "program": "dft", "energy_above_hull_meV_per_atom": 56, "band_gap_eV": 1.22, "magnetic_order": "none"}, "notes_on_the_results": {"notes": ["The gap with spin–orbit coupling is HSE06's, less the 0.03 eV that the coupling takes from the gap in r²SCAN on this structure."]}, "run_times": {"this_property": ["HSE06 single point with band energies (18 atoms, 60 k-points, bands at 3 k-points): 43 s on 32 vCPUs (Intel Xeon).", "r²SCAN single point, 2 runs (18 atoms): 13 s (24 k-points) and 31 s (120 k-points) on 4 vCPUs (Intel Xeon).", "r²SCAN single point with band energies (18 atoms, 24 k-points, bands at 48 k-points): 14 s on 16 vCPUs (Intel Xeon).", "r²SCAN single point with band energies (18 atoms, 24 k-points, bands at 9 k-points): 23 s on 4 vCPUs (Intel Xeon).", "r²SCAN+SOC single point with band energies (18 atoms, 24 k-points, with a search for the band edges over many further k-points): 99 s on 16 vCPUs (Intel Xeon).", "Together these used 58 vCPU-minutes.", "Of these, the runs added for a study of the band edges with spin–orbit coupling (methods run: r²SCAN, r²SCAN+SOC) used 35 vCPU-minutes.", "A calculation may also rest on runs that weren't added for it."]}}